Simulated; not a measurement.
{"what": "The passage of one Pd atom through monolayer h-BN with a six-atom hole (one ring).", "series": ["Metals through monolayer h-BN with a six-atom hole (one ring) (the metal changes)", "Pd through openings in monolayer h-BN (the opening changes)", "Pd through sheets with a six-atom hole (one ring) (the sheet changes)"], "method": "Plane-wave PAW DFT in our DFT code, with a smooth cutoff about 510 eV, Gaussian smearing of 0.01 eV, a dipole correction and a search for lower electronic states at each minimum and top. Structures, and every value that names no other method, are from r²SCAN+rVV10 on Γ alone, at its own lattice constant. The values of HSE06+rVV10, rev-vdW-DF2, RPBE are single points at those structures, and not their own minima or saddles. HSE06's rVV10 has our DFT code's own fitted damping. RPBE has no dispersion. The periodic cell is neutral, with one guest, and the sheet free-standing, with no substrate, metal film or field. Energies are static, with no zero-point or thermal terms, and with collinear spin and no spin–orbit coupling.", "search": "The learned potential PET-MAD-S 1.6 proposed the structures: it dropped the atom on up to ten spots of each face (or of one, where they're alike) and put it at 16 random places in the sheet, all within 3.5 Å of the defect's middle. The minima and tops given here were then relaxed in r²SCAN+rVV10, with every atom free and the cell fixed, the tops by a climbing elastic band. The atom was also dropped into the widest channel in r²SCAN+rVV10 itself. The path is the lowest over all those hops, which may be joined through copies by symmetry. Hops that looked far lower than the highest weren't climbed. No path was tried on which the atom stays behind in place of one of the sheet's, so a lower route may exist.", "lab_check": "The barriers are unchecked, as we found no measured one for a metal's passage through a known opening. Against related measurements, mostly on supported sheets or bulk crystals, r²SCAN+rVV10 missed two of our marks. Taking a top under the free atom's energy plus 0.3 eV as passable, it gave 4 of 5 reported outcomes (3 of them inferred with DFT's help), but not the only one that was blocked, Au at bilayer silica. For K on graphene it gave a binding 46% (0.46 eV) stronger, and a height just over 7% lower, than those on graphite, against marks of 25% and 7%. It met our marks on 6 bond lengths in graphene's holes (1.2% off on average; 4 are EXAFS fits of N-doped carbon powders) and on adatoms' sites and magnetism (5 of 6 right, but not Co's site).", "known_errors": "The search can miss a lower path or minimum. A second one, with other random starts and twice the effort, moved 5 of 58 random cases' barriers by over 0.1 eV: one down by 0.4 eV (53%), and four up by 8 to 14%. Another learned potential led DFT to a barrier over 0.1 eV lower in 2 of 27 (by 4 to 5%), and to such a deeper minimum in 1 of 28 (by 7% of its binding). Cells about twice as large moved 10 barriers by 0.05 eV on average (1.5% of their mean, but 45% of the smallest), and their binding energies by up to 7%, though the cases that depend most on the k-mesh weren't among them. In 4 cases VASP, on the same structures, differed by up to 0.02 eV in the barrier (at most 8%) and up to 0.13 eV in the binding energy (29% of that one).", "definitions": "A minimum counts if the guest has pulled none of the sheet's atoms from its place and lies within 4.3 Å of the defect's axis, or else only where no other was found. A landing is the lowest such one that an atom dropped from that side relaxed into, which can lie within the sheet, or at which the proposed paths stopped at over 0.5 Å from the middle on that side, if the way from there has the same top. A barrier is the path's top over that landing, so it leaves out the energy to get away again afterwards. The binding energy is the free atom's and the empty sheet's, less that of the deepest minimum that counts, which needn't lie on the path. A height is over the sheet's middle plane, as that lies about the atom. The solid metal is fcc Pd.", "empty_sheet": {"cell": "B33N33", "unstrained_lattice_constant_A": 2.499, "faces_are_alike": true, "widest_straight_channel_radius_to_the_nuclei_A": 2.84, "buckling_A": 0.01, "cell_moment_muB": {"r²SCAN+rVV10": 0.0, "HSE06+rVV10": 0.0, "rev-vdW-DF2": 0.0, "RPBE": 0.0}, "highest_filled_and_lowest_empty_level_from_the_upper_vacuum_eV": {"r²SCAN+rVV10": [-5.41, -2.42], "HSE06+rVV10": [-6.14, -2.23]}, "about": "This is the lowest form that was found from starts near the plain cut. One whose atoms have hopped to other sites could be lower.", "largest_move_as_the_opening_relaxed_A": 0.33}, "free_atom_moment_muB": {"r²SCAN+rVV10": 0.0, "HSE06+rVV10": 0.0, "rev-vdW-DF2": 0.0, "RPBE": 0.0}, "outcome": "From above the atom relaxes as far as it does from below, so no barrier was found on the way in. What holds it back is the depth of its minimum. In r²SCAN+rVV10 the opening holds the atom 4.5 eV more tightly than the perfect sheet does, so getting away costs more than passing.", "energies": {"barrier_from_above_eV": {"r²SCAN+rVV10": 0.0}, "binding_energy_eV": {"r²SCAN+rVV10": 5.81, "HSE06+rVV10": 5.29, "rev-vdW-DF2": 5.56, "RPBE": 4.9}, "deepest_minimum_over_the_solid_metal_eV": {"r²SCAN+rVV10": -1.37}, "deepest_minimum_over_an_adatom_on_the_perfect_sheet_eV": {"r²SCAN+rVV10": -4.51, "HSE06+rVV10": -4.3, "rev-vdW-DF2": -4.45, "RPBE": -4.42}}, "agreement": {"binding_energy": "The 4 functionals span 0.91 eV (16% of r²SCAN+rVV10's value), and agree on the sign."}, "landing_from_above": {"height_A": 0.01, "nearest_neighbours_A": {"B": [1.94]}, "guest_hirshfeld_moment_muB": 0.0, "guest_bader_charge_e": 0.0, "largest_move_of_a_sheet_atom_A": 0.26, "cell_moment_muB": {"r²SCAN+rVV10": 0.0, "HSE06+rVV10": 0.0, "rev-vdW-DF2": 0.0, "RPBE": 0.0}, "highest_filled_and_lowest_empty_level_from_the_upper_vacuum_eV": {"r²SCAN+rVV10": [-5.19, -2.87], "HSE06+rVV10": [-5.98, -2.67]}}, "structures": {"about": "Cartesian positions in Å, from r²SCAN+rVV10, of the guest and of 24 of the sheet's atoms about its way.", "cell": [[14.996, 0.0, 0.0], [-7.498, 12.987, 0.0], [0.0, 0.0, 14.0]], "empty": ["B -1.15 3.59 0.00", "N 0.00 2.84 0.00", "N -1.25 5.06 0.00", "B 2.54 -2.80 0.00", "N 2.46 -1.42 0.00", "B 2.79 1.61 0.00", "N 3.77 0.70 0.00", "B 1.15 3.59 0.00", "N 2.49 2.91 0.01", "N 1.25 5.06 0.00", "B 3.69 -0.80 0.00", "N -3.76 -3.61 0.00", "N -5.00 -1.45 0.00", "B -5.03 1.44 0.00", "N -3.77 0.70 0.00", "B -2.54 -2.80 0.00", "N -1.28 -3.61 0.00", "B -3.69 -0.80 0.00", "N -2.46 -1.42 0.00", "B -2.79 1.61 0.00", "B -3.77 3.64 -0.01", "N -2.49 2.91 -0.01", "B 0.00 -3.22 0.00", "N 1.28 -3.61 0.00"], "landing_from_above": ["Pd -0.89 0.51 0.01", "B -1.24 3.56 0.01", "N -0.06 2.76 0.01", "N -1.26 5.03 0.01", "B 2.55 -2.80 0.00", "N 2.46 -1.42 -0.01", "B 2.79 1.59 -0.01", "N 3.77 0.68 -0.02", "B 1.12 3.53 0.01", "N 2.46 2.88 0.00", "N 1.22 5.01 0.01", "B 3.70 -0.80 -0.01", "N -3.73 -3.56 0.01", "N -4.98 -1.43 0.01", "B -5.02 1.46 0.00", "N -3.78 0.75 0.00", "B -2.50 -2.73 0.01", "N -1.27 -3.57 0.01", "B -3.70 -0.70 0.01", "N -2.42 -1.33 0.01", "B -2.56 1.48 0.01", "B -3.77 3.62 0.00", "N -2.54 2.90 0.00", "B 0.02 -3.21 0.01", "N 1.29 -3.61 0.00"]}, "run_times": ["relaxation with r²SCAN+rVV10 in our DFT code (2 atoms): 4 s on 8 vCPUs (AMD EPYC).", "starting structures, relaxed by the learned potential PET-MAD-S 1.6 (66 atoms): 75 s on 4 vCPUs (AMD EPYC).", "r²SCAN+rVV10 relaxations in our DFT code, with searches for lower electronic states, 22 runs (66 to 67 atoms): 25 to 117 s each on 16 vCPUs (AMD EPYC).", "a search for resting places and paths, by the learned potential PET-MAD-S 1.6 (67 atoms): 86 s on 8 vCPUs (Intel Xeon).", "single points in our DFT code, with searches for lower electronic states, by r²SCAN+rVV10, rev-vdW-DF2, RPBE, 3 runs (1 to 67 atoms): 45 to 225 s each on 16 vCPUs (AMD EPYC).", "HSE06+rVV10 single point in our DFT code, started from r²SCAN+rVV10's, with searches for lower electronic states, 3 runs (1 to 67 atoms): 18 to 22 s each on one H200.", "r²SCAN+rVV10 relaxation of the solid metal in our DFT code (1 atoms): 19 s on 8 vCPUs (AMD EPYC)."]}